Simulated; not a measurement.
{"material": "amorphous Si₅₃Al₄₇ oxide", "family": "silicate glasses and oxynitrides", "design": {"base": "Si", "second": "Al", "second_percent": 47, "third": null, "third_percent": 0, "fourth": null, "fourth_percent": 0, "nitrogen": 0}, "nominal_atomic_percent": {"Al": 17.0, "O": 63.83, "Si": 19.17}, "method": "One cell of this glass, which learned potentials quenched from the melt and DFT then relaxed. One cell's values scatter about the glass's. Springs kept the hot anions from pairing. So fast a quench leaves more disorder than a real glass has, and the composition may really crystallise or unmix. VASP then calculated the cells in r²SCAN+rVV10 at one k-point, without spin. A cell counts as relaxed if no force is over 0.15 eV/Å. A learned potential proposes how the ions follow a strain or a field, and directions in which it slides are pinned. That can leave one cell's modulus a fifth too high. The moduli are Voigt's averages, an upper bound. Neighbours are counted within 1.32 times the cation's usual distance to its three nearest anions, and their means are over the cations. The mean bond length averages each kind of bond's median. The formation energy is from the elements' crystals and molecules, whose runs had their own cutoff and k-meshes, with no correction. The electrons' responses are plain r²SCAN's. The spectrum is of independent electrons on a finer mesh, with the empty bands raised by HSE06's shift. Tauc's line is fitted where α is 30,000 to 200,000 per cm, and no gap is given where it ends well below the cells' lowest transitions. The index is at 633 nm, from ε∞ in a finite field, with that spectrum's dispersion.", "check_against_measurements": {"summary": "Against measurements on dense films and bulk glasses of oxides and oxynitrides, this method's mean error, and its root-mean-square error in a change, were: density 1% low and 5% (45 cases); Young's modulus 18% low and 21% (29 cases); index 1% high and 3% (34 cases); dielectric constant κ 3% low and 37% (76 cases); Tauc gap 13% low and 23% (31 cases, and 1 with no value). Over amorphous materials of all sorts, they were 1% high and 2% for 50 bond lengths, and 1% high and 13% for 53 coordination numbers. No formation energy or thermal conductivity was compared.", "properties": {"density": {"bar": "met", "least_change_taken_as_resolved": "12%"}, "Young's modulus": {"bar": "missed, with an error in a change of 21% (23% among films), against a bar of 11% and 64% for predicting no change", "least_change_taken_as_resolved": "26%"}, "refractive index": {"bar": "missed, with an error in a change of 4.1% among films, against a bar of 3.5% and 19% for predicting no change", "least_change_taken_as_resolved": "7%"}, "dielectric constant κ": {"bar": "missed, with an error in a change of 37% (45% among films), against a bar of 15% and 90% for predicting no change", "least_change_taken_as_resolved": "57%"}, "Tauc gap": {"bar": "missed, with an error in a change of 23%, against a bar of 9% and 39% for predicting no change", "least_change_taken_as_resolved": "26%"}, "mean bond length": {"bar": "missed, with an error in a change of 2.7% among films, against a bar of 2% and 22% for predicting no change", "least_change_taken_as_resolved": "4%"}, "mean coordination number": {"bar": "missed, with an error in a change of 13% (15% among films), against a bar of 10% and 69% for predicting no change", "least_change_taken_as_resolved": "17%"}}}, "atoms_in_the_cell": {"Al": 18, "O": 65, "Si": 19}, "density_g_per_cm3": 2.371, "youngs_modulus_gpa": 73.131, "mean_coordination": 4.054, "mean_bond_length_angstrom": 1.684, "formation_energy_ev_per_atom": -3.014, "static_dielectric_constant": 4.834, "refractive_index": 1.512, "tauc_gap_ev": 6.152, "bulk_modulus_gpa": 43.201, "shear_modulus_gpa": 30.024, "electronic_dielectric_constant": 2.258, "hse06_gap_between_levels_at_gamma_ev": 5.567, "failures": [], "structure_from_the_learned_potential": {"cubic_cell_side_angstrom": 11.316, "positions_angstrom": {"Al": [[9.493, 8.568, 5.981], [5.487, 8.987, 6.431], [10.114, 3.749, 6.538], [9.719, 3.365, 2.282], [1.358, 4.013, 7.447], [3.127, 3.735, 2.375], [7.434, 4.335, 4.194], [7.864, 8.227, 8.439], [0.099, 8.33, 11.243], [3.943, 10.838, 8.574], [7.617, 6.852, 1.836], [5.963, 1.589, 5.375], [1.589, 7.702, 5.948], [3.723, 1.718, 0.664], [1.042, 0.024, 7.833], [7.757, 1.585, 0.104], [1.965, 11.088, 10.802], [5.048, 5.91, 5.923]], "O": [[11.101, 2.421, 1.978], [9.591, 2.086, 9.488], [6.936, 0.544, 6.225], [2.723, 7.064, 10.206], [3.618, 10.922, 4.29], [9.506, 4.681, 10.065], [4.653, 6.17, 4.255], [2.033, 4.09, 3.626], [5.208, 9.979, 2.264], [1.597, 7.797, 7.756], [9.168, 7.109, 2.573], [3.369, 0.09, 0.415], [6.762, 1.684, 1.563], [0.168, 7.482, 9.557], [0.22, 9.939, 8.493], [7.715, 8.975, 9.941], [2.319, 0.122, 9.069], [2.254, 2.757, 1.106], [1.76, 6.13, 5.369], [6.826, 5.359, 2.878], [0.283, 3.291, 10.775], [5.829, 0.624, 3.796], [9.31, 5.221, 6.441], [0.704, 0.783, 0.088], [1.719, 5.317, 8.516], [4.506, 2.55, 10.749], [4.488, 2.076, 5.992], [9.567, 8.327, 7.856], [5.809, 7.301, 2.134], [8.34, 7.399, 5.505], [4.189, 10.231, 6.853], [4.238, 5.009, 1.945], [7.513, 6.613, 7.919], [11.153, 1.195, 7.661], [0.431, 4.035, 5.773], [5.076, 7.39, 6.755], [1.75, 9.262, 11.085], [10.045, 4.975, 1.409], [4.331, 2.309, 2.341], [9.078, 2.405, 6.822], [9.901, 9.142, 0.107], [11.262, 5.704, 3.539], [6.981, 2.2, 10.035], [8.704, 0.049, 8.072], [8.968, 10.176, 5.718], [8.978, 3.695, 3.785], [2.549, 2.812, 7.544], [0.202, 7.174, 1.237], [11.238, 8.318, 6.213], [8.661, 3.154, 0.765], [6.35, 2.894, 4.078], [11.032, 3.794, 8.151], [1.8, 11.132, 6.3], [7.29, 8.774, 1.061], [4.066, 4.652, 6.518], [3.859, 9.305, 9.365], [8.212, 11.206, 0.133], [5.168, 0.6, 9.002], [5.181, 3.123, 8.294], [2.645, 8.809, 5.252], [5.79, 9.437, 4.771], [4.435, 8.438, 0.364], [7.789, 5.872, 0.392], [7.012, 9.438, 7.333], [6.84, 5.216, 5.672]], "Si": [[5.64, 8.75, 1.355], [1.063, 4.986, 4.515], [8.012, 6.135, 6.47], [5.463, 2.101, 9.527], [2.978, 10.314, 5.662], [0.709, 2.266, 0.671], [9.603, 1.389, 7.98], [4.072, 3.165, 7.111], [1.651, 6.771, 9.049], [8.373, 9.632, 11.234], [10.554, 6.369, 2.232], [5.078, 10.448, 3.793], [5.225, 5.879, 2.836], [7.917, 10.762, 6.787], [5.861, 1.946, 2.788], [10.47, 3.435, 9.638], [8.856, 4.721, 0.209], [3.245, 8.557, 10.599], [11.226, 8.477, 8.011]]}}, "structure_relaxed_by_dft": {"cubic_cell_side_angstrom": 11.298, "positions_angstrom": {"Al": [[9.477, 8.55, 5.97], [5.48, 8.966, 6.424], [10.09, 3.738, 6.517], [9.708, 3.363, 2.283], [1.352, 4.0, 7.425], [3.127, 3.728, 2.363], [7.423, 4.334, 4.202], [7.843, 8.21, 8.433], [0.102, 8.32, 11.223], [3.95, 10.816, 8.553], [7.608, 6.847, 1.848], [5.949, 1.591, 5.373], [1.585, 7.683, 5.943], [3.723, 1.721, 0.658], [1.043, 0.029, 7.821], [7.753, 1.596, 0.108], [1.969, 11.073, 10.777], [5.022, 5.896, 5.922]], "O": [[11.091, 2.43, 1.963], [9.586, 2.089, 9.492], [6.919, 0.544, 6.221], [2.726, 7.045, 10.189], [3.608, 10.9, 4.272], [9.492, 4.689, 10.049], [4.64, 6.165, 4.255], [2.047, 4.075, 3.626], [5.207, 9.975, 2.254], [1.597, 7.786, 7.747], [9.16, 7.109, 2.576], [3.371, 0.088, 0.415], [6.752, 1.681, 1.561], [0.168, 7.465, 9.547], [0.224, 9.929, 8.488], [7.682, 8.98, 9.922], [2.329, 0.117, 9.047], [2.263, 2.761, 1.092], [1.748, 6.103, 5.384], [6.82, 5.356, 2.886], [0.304, 3.311, 10.748], [5.818, 0.626, 3.794], [9.292, 5.215, 6.415], [0.712, 0.793, 0.064], [1.713, 5.302, 8.494], [4.503, 2.542, 10.716], [4.459, 2.05, 5.978], [9.545, 8.314, 7.849], [5.805, 7.299, 2.145], [8.306, 7.391, 5.503], [4.182, 10.21, 6.835], [4.238, 5.003, 1.937], [7.5, 6.592, 7.925], [11.13, 1.193, 7.651], [0.426, 4.007, 5.755], [5.051, 7.374, 6.756], [1.747, 9.249, 11.055], [10.023, 4.973, 1.407], [4.326, 2.311, 2.333], [9.046, 2.404, 6.825], [9.883, 9.117, 0.091], [11.253, 5.687, 3.529], [6.984, 2.212, 10.016], [8.681, 0.05, 8.078], [8.966, 10.165, 5.726], [8.966, 3.692, 3.788], [2.537, 2.79, 7.562], [0.218, 7.167, 1.233], [11.218, 8.297, 6.202], [8.65, 3.151, 0.763], [6.341, 2.894, 4.081], [11.006, 3.8, 8.126], [1.786, 11.104, 6.284], [7.281, 8.764, 1.054], [4.033, 4.63, 6.495], [3.873, 9.287, 9.35], [8.209, 11.203, 0.138], [5.177, 0.598, 8.971], [5.188, 3.118, 8.26], [2.637, 8.784, 5.23], [5.783, 9.421, 4.766], [4.416, 8.41, 0.381], [7.767, 5.875, 0.4], [6.999, 9.419, 7.32], [6.81, 5.205, 5.677]], "Si": [[5.635, 8.738, 1.351], [1.064, 4.965, 4.508], [7.987, 6.123, 6.469], [5.471, 2.1, 9.498], [2.969, 10.291, 5.646], [0.718, 2.275, 0.659], [9.581, 1.389, 7.984], [4.052, 3.146, 7.099], [1.649, 6.752, 9.036], [8.358, 9.626, 11.214], [10.544, 6.364, 2.227], [5.074, 10.432, 3.786], [5.218, 5.877, 2.837], [7.902, 10.748, 6.785], [5.853, 1.948, 2.787], [10.46, 3.447, 9.622], [8.831, 4.722, 0.208], [3.245, 8.538, 10.58], [11.205, 8.466, 8.003]]}}, "run_times": ["melt and quench on the learned potential PET-MAD-S 1.6, 6 runs (97 to 102 atoms): 3,425 to 6,563 s each on 4 vCPUs (AMD EPYC, Intel Xeon).", "r²SCAN+rVV10 relaxation in VASP, 6 runs (97 to 102 atoms): 187 to 408 s each on 16 vCPUs (AMD EPYC, Intel Xeon).", "r²SCAN response to a field in VASP, 4 runs (97 to 102 atoms): 554 to 1,628 s each on 16 vCPUs (AMD EPYC, Intel Xeon).", "r²SCAN+rVV10 force constants in VASP, 4 runs (97 to 102 atoms): 451 to 645 s each on 16 vCPUs (AMD EPYC, Intel Xeon).", "r²SCAN+rVV10 elastic constants in VASP, 6 runs (97 to 102 atoms): 602 to 938 s each on 16 vCPUs (AMD EPYC, Intel Xeon).", "HSE06 levels in VASP, 4 runs (97 to 102 atoms): 114 to 128 s each on 16 vCPUs (AMD EPYC, Intel Xeon).", "r²SCAN optical spectrum in VASP, 4 runs (97 to 102 atoms): 346 to 693 s each on 16 vCPUs (AMD EPYC, Intel Xeon).", "r²SCAN response to a field in VASP (again, by damped steps, as the Born charges had missed their sum rule), 3 runs (97 to 102 atoms): 1,626 to 2,547 s each on 16 vCPUs (AMD EPYC)."]}